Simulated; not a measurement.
{"material": "Sb(0001) on Co-ended CoSi(111) (FeSi structure)", "family": "metal films on silicides and a germanide", "design": {"metal": "Sb(0001)", "substrate": "CoSi(111):Co"}, "interface": "Sb(0001) on Co-ended CoSi(111) (FeSi structure)", "metal_structure": "α-arsenic", "model": "A clean film on a clean face, at 0 K. It is strained to a common cell with at least six of its atoms to a layer, and never to a smaller one or a multiple of that, even where the two lattices match, so it usually meets the face at many different sites. The work of adhesion is the work to part them, or twice the metal's surface energy if that is less. The contact angle follows from it by the Young–Dupré equation.", "method": "r²SCAN+rVV10 with PAW at 450 eV, in the DFT code. The learned potential PET-MAD searched for the face's reconstruction and the film's placing, and DFT relaxed the lowest that it found, with the ceramic's lower half held and the film's outer layers rigid. There is no dipole correction. Each material's crystal and surface energy, and an insulator's band edges, were calculated once beforehand, and aren't among this design's timed runs.", "check_against_measurements": {"summary": "No measurement of wetting was found for these crystals, so the values are unchecked. On insulating oxides and halides, the same method's changes were 0.73 J/m² off, against 0.84 for predicting none.", "properties": {}}, "warnings": ["This face's ending names its highest atoms, or an ionic crystal's highest cation, which needn't make up its whole outer plane."], "caution": "Some of these results are doubtful; see the notes after them.", "work_of_adhesion_J_per_m2": 0.6, "work_to_part_J_per_m2": 0.96, "work_to_part_before_sides_relax_J_per_m2": 1.24, "work_to_part_by_PET_MAD_J_per_m2": 0.64, "given_back_as_sides_relax_J_per_m2": {"film": 0.21, "ceramic": 0.07}, "contact_angle_degrees": 0, "metal_surface_energy_J_per_m2": 0.3, "ceramic_surface_energy_mean_of_both_faces_J_per_m2": 2.83, "first_layer_above_highest_ceramic_atom_angstrom": 1.96, "first_layer_to_nearest_ceramic_atom": {"Sb–Co": {"least_angstrom": 2.4, "mean_angstrom": 2.94, "film_atoms": 9, "film_atoms_near_the_least": 6, "near_means_within_angstrom": 0.35}, "Sb–Si": {"least_angstrom": 2.83, "mean_angstrom": 3.07, "film_atoms": 9, "film_atoms_near_the_least": 6, "near_means_within_angstrom": 0.35}}, "in_the_top_angstrom_of_a_cell_of_the_bare_face": "1 Co and 3 Si", "area_angstrom2": 132.7, "film_principal_strains": [-0.0468, -0.0468], "angle_as_laid_between_film_shortest_in_plane_bond_and_face_shortest_repeat_degrees": 0.0, "k_mesh": [3, 3, 1], "crystals": ["CoSi is indexed in P213, with a = 4.376 Å, as DFT relaxed it. It started from the Crystallography Open Database's entry 1010036, which PET-MAD relaxed first.", "Sb is indexed in R-3m, with a = 4.328 Å, c = 11.344 Å, as DFT relaxed it. It started from the Crystallography Open Database's entry 9009655, which PET-MAD relaxed first."], "structure_relaxed_by_PET_MAD": {"cell_angstrom": [[12.376, 0.0, 0.0], [-6.188, 10.718, 0.0], [0.0, 0.0, 32.393]], "elements": ["Co", "Co", "Co", "Co", "Si", "Si", "Si", "Si", "Si", "Si", "Si", "Si", "Si", "Si", "Si", "Si", "Co", "Co", "Co", "Co", "Co", "Co", "Co", "Co", "Co", "Co", "Co", "Co", "Si", "Si", "Si", "Si", "Co", "Co", "Co", "Co", "Si", "Si", "Si", "Si", "Si", "Si", "Si", "Si", "Si", "Si", "Si", "Si", "Co", "Co", "Co", "Co", "Co", "Co", "Co", "Co", "Co", "Co", "Co", "Co", "Si", "Si", "Si", "Si", "Co", "Co", "Co", "Co", "Si", "Si", "Si", "Si", "Si", "Si", "Si", "Si", "Si", "Si", "Si", "Si", "Co", "Co", "Co", "Co", "Co", "Co", "Co", "Co", "Co", "Co", "Co", "Co", "Si", "Si", "Si", "Si", "Co", "Co", "Co", "Co", "Si", "Si", "Si", "Si", "Si", "Si", "Si", "Si", "Si", "Si", "Si", "Si", "Co", "Co", "Co", "Co", "Co", "Co", "Co", "Co", "Co", "Co", "Co", "Co", "Si", "Si", "Si", "Si", "Sb", "Sb", "Sb", "Sb", "Sb", "Sb", "Sb", "Sb", "Sb", "Sb", "Sb", "Sb", "Sb", "Sb", "Sb", "Sb", "Sb", "Sb", "Sb", "Sb", "Sb", "Sb", "Sb", "Sb", "Sb", "Sb", "Sb", "Sb", "Sb", "Sb", "Sb", "Sb", "Sb", "Sb", "Sb", "Sb", "Sb", "Sb", "Sb", "Sb", "Sb", "Sb", "Sb", "Sb", "Sb", "Sb", "Sb", "Sb", "Sb", "Sb", "Sb", "Sb", "Sb", "Sb"], "positions_angstrom": [[0.063, 7.145, 15.293], [3.052, 1.799, 15.327], [6.173, 7.155, 15.175], [9.258, 1.783, 15.332], [-2.455, 10.465, 14.588], [0.637, 5.08, 14.641], [3.723, 10.432, 14.588], [6.814, 5.104, 14.666], [-2.083, 7.613, 14.636], [0.975, 2.306, 14.62], [4.096, 7.639, 14.606], [7.177, 2.237, 14.595], [-4.729, 8.708, 14.654], [-1.619, 3.357, 14.677], [1.492, 8.718, 14.58], [4.565, 3.364, 14.589], [-0.691, 9.28, 13.847], [2.403, 3.94, 13.824], [5.491, 9.318, 13.798], [8.604, 3.942, 13.851], [2.236, 6.653, 13.804], [5.281, 1.321, 13.828], [8.414, 6.667, 13.822], [11.478, 1.319, 13.843], [-1.504, 5.466, 13.852], [1.561, 0.117, 13.856], [4.666, 5.452, 13.81], [7.778, 0.107, 13.821], [0.012, 7.136, 13.046], [3.079, 1.791, 13.055], [6.191, 7.148, 12.989], [9.284, 1.796, 13.059], [-3.1, 8.936, 12.76], [-0.004, 3.575, 12.749], [3.095, 8.926, 12.721], [6.204, 3.571, 12.753], [-2.503, 6.806, 12.109], [0.581, 1.447, 12.119], [3.689, 6.806, 12.09], [6.773, 1.445, 12.106], [-5.223, 9.491, 12.118], [-2.133, 4.131, 12.125], [0.958, 9.486, 12.103], [4.059, 4.124, 12.094], [-1.545, 10.497, 12.115], [1.545, 5.14, 12.105], [4.641, 10.508, 12.089], [7.744, 5.14, 12.122], [-0.652, 5.737, 11.313], [2.44, 0.379, 11.316], [5.54, 5.729, 11.296], [8.632, 0.382, 11.308], [-0.896, 8.412, 11.312], [2.198, 3.052, 11.309], [5.297, 8.422, 11.291], [8.392, 3.056, 11.313], [1.546, 7.284, 11.302], [4.639, 1.923, 11.312], [7.745, 7.282, 11.299], [10.825, 1.93, 11.315], [-3.093, 8.935, 10.483], [-0.001, 3.574, 10.48], [3.093, 8.935, 10.468], [6.193, 3.571, 10.48], [0.0, 0.0, 10.261], [-3.094, 5.359, 10.261], [6.188, 0.0, 10.261], [3.094, 5.359, 10.261], [0.584, 8.613, 9.543], [3.678, 3.254, 9.543], [6.772, 8.613, 9.543], [9.866, 3.254, 9.543], [0.979, 5.906, 9.544], [4.073, 0.547, 9.544], [7.167, 5.906, 9.544], [10.262, 0.547, 9.544], [-1.563, 6.917, 9.543], [1.531, 1.558, 9.543], [4.626, 6.917, 9.543], [7.72, 1.558, 9.543], [-3.764, 7.546, 8.772], [-0.67, 2.187, 8.772], [2.424, 7.546, 8.772], [5.518, 2.187, 8.772], [-3.959, 10.205, 8.772], [-0.865, 4.846, 8.772], [2.23, 10.205, 8.772], [5.324, 4.846, 8.772], [-1.558, 9.044, 8.772], [1.536, 3.684, 8.772], [4.63, 9.044, 8.772], [7.724, 3.684, 8.772], [-6.188, 10.718, 8.02], [-3.094, 5.359, 8.02], [0.0, 10.718, 8.02], [3.095, 5.359, 8.02], [0.0, 7.145, 7.8], [3.094, 1.786, 7.8], [6.189, 7.145, 7.8], [9.283, 1.786, 7.8], [-2.543, 10.386, 6.868], [0.551, 5.026, 6.868], [3.645, 10.386, 6.868], [6.739, 5.026, 6.868], [-2.11, 7.728, 6.869], [0.984, 2.369, 6.869], [4.078, 7.728, 6.869], [7.172, 2.369, 6.869], [-4.628, 8.682, 6.868], [-1.534, 3.323, 6.868], [1.56, 8.682, 6.868], [4.654, 3.323, 6.868], [-0.607, 9.322, 6.369], [2.487, 3.963, 6.369], [5.581, 9.322, 6.369], [8.675, 3.963, 6.369], [2.189, 6.583, 6.369], [5.283, 1.224, 6.369], [8.377, 6.583, 6.369], [11.471, 1.224, 6.369], [-1.581, 5.532, 6.368], [1.513, 0.172, 6.368], [4.607, 5.532, 6.368], [7.701, 0.172, 6.368], [0.001, 7.145, 5.5], [3.095, 1.786, 5.5], [6.189, 7.145, 5.5], [9.283, 1.786, 5.5], [-0.292, 10.739, 17.236], [3.781, 3.29, 17.352], [-4.291, 10.888, 17.132], [1.542, 7.227, 17.345], [-0.264, 3.64, 17.636], [3.698, 11.022, 17.39], [-2.273, 7.185, 17.462], [8.09, 3.554, 17.08], [5.922, 7.201, 17.554], [-2.341, 9.657, 18.924], [1.76, 2.316, 19.191], [5.855, 9.73, 18.864], [-0.299, 6.027, 19.235], [9.98, 2.541, 19.207], [1.711, 9.628, 18.95], [7.966, 6.012, 19.127], [6.059, 2.386, 18.85], [3.702, 5.87, 18.744], [7.937, 1.254, 21.601], [5.874, 4.826, 21.601], [3.812, 1.254, 21.601], [3.812, 8.399, 21.601], [1.749, 4.826, 21.601], [-0.314, 1.254, 21.601], [-0.314, 8.399, 21.601], [-2.376, 4.826, 21.601], [-4.439, 8.399, 21.601], [-0.314, 10.781, 23.112], [3.812, 3.635, 23.112], [-4.439, 10.781, 23.112], [1.749, 7.208, 23.112], [-0.314, 3.635, 23.112], [3.812, 10.781, 23.112], [-2.376, 7.208, 23.112], [7.937, 3.635, 23.112], [5.874, 7.208, 23.112], [-2.376, 9.59, 25.383], [1.749, 2.444, 25.383], [5.874, 9.59, 25.383], [-0.314, 6.017, 25.383], [10.0, 2.444, 25.383], [1.749, 9.59, 25.383], [7.937, 6.017, 25.383], [5.874, 2.444, 25.383], [3.812, 6.017, 25.383], [7.937, 1.254, 26.893], [5.874, 4.826, 26.893], [3.812, 1.254, 26.893], [3.812, 8.399, 26.893], [1.749, 4.826, 26.893], [-0.314, 1.254, 26.893], [-0.314, 8.399, 26.893], [-2.376, 4.826, 26.893], [-4.439, 8.399, 26.893]]}, "structure_relaxed_by_DFT": {"cell_angstrom": [[12.376, 0.0, 0.0], [-6.188, 10.718, 0.0], [0.0, 0.0, 32.393]], "elements": ["Co", "Co", "Co", "Co", "Si", "Si", "Si", "Si", "Si", "Si", "Si", "Si", "Si", "Si", "Si", "Si", "Co", "Co", "Co", "Co", "Co", "Co", "Co", "Co", "Co", "Co", "Co", "Co", "Si", "Si", "Si", "Si", "Co", "Co", "Co", "Co", "Si", "Si", "Si", "Si", "Si", "Si", "Si", "Si", "Si", "Si", "Si", "Si", "Co", "Co", "Co", "Co", "Co", "Co", "Co", "Co", "Co", "Co", "Co", "Co", "Si", "Si", "Si", "Si", "Co", "Co", "Co", "Co", "Si", "Si", "Si", "Si", "Si", "Si", "Si", "Si", "Si", "Si", "Si", "Si", "Co", "Co", "Co", "Co", "Co", "Co", "Co", "Co", "Co", "Co", "Co", "Co", "Si", "Si", "Si", "Si", "Co", "Co", "Co", "Co", "Si", "Si", "Si", "Si", "Si", "Si", "Si", "Si", "Si", "Si", "Si", "Si", "Co", "Co", "Co", "Co", "Co", "Co", "Co", "Co", "Co", "Co", "Co", "Co", "Si", "Si", "Si", "Si", "Sb", "Sb", "Sb", "Sb", "Sb", "Sb", "Sb", "Sb", "Sb", "Sb", "Sb", "Sb", "Sb", "Sb", "Sb", "Sb", "Sb", "Sb", "Sb", "Sb", "Sb", "Sb", "Sb", "Sb", "Sb", "Sb", "Sb", "Sb", "Sb", "Sb", "Sb", "Sb", "Sb", "Sb", "Sb", "Sb", "Sb", "Sb", "Sb", "Sb", "Sb", "Sb", "Sb", "Sb", "Sb", "Sb", "Sb", "Sb", "Sb", "Sb", "Sb", "Sb", "Sb", "Sb"], "positions_angstrom": [[0.105, 7.146, 15.23], [3.074, 1.838, 15.261], [6.176, 7.16, 15.192], [9.271, 1.787, 15.311], [-2.402, 10.51, 14.578], [0.664, 5.106, 14.611], [3.731, 10.44, 14.568], [6.814, 5.118, 14.668], [-2.03, 7.579, 14.669], [0.998, 2.34, 14.597], [4.117, 7.649, 14.584], [7.197, 2.19, 14.554], [-4.74, 8.687, 14.634], [-1.611, 3.349, 14.685], [1.508, 8.709, 14.533], [4.59, 3.368, 14.536], [-0.686, 9.265, 13.849], [2.415, 3.951, 13.804], [5.507, 9.311, 13.809], [8.609, 3.931, 13.862], [2.26, 6.67, 13.783], [5.289, 1.342, 13.79], [8.431, 6.669, 13.856], [11.489, 1.337, 13.849], [-1.478, 5.452, 13.848], [1.584, 0.122, 13.922], [4.68, 5.473, 13.818], [7.813, 0.102, 13.801], [0.021, 7.132, 13.002], [3.093, 1.801, 13.011], [6.203, 7.141, 12.987], [9.301, 1.792, 13.034], [-3.097, 8.939, 12.793], [0.01, 3.581, 12.752], [3.112, 8.929, 12.702], [6.222, 3.58, 12.752], [-2.502, 6.804, 12.113], [0.582, 1.442, 12.113], [3.696, 6.801, 12.063], [6.779, 1.44, 12.073], [-5.22, 9.509, 12.12], [-2.13, 4.135, 12.112], [0.959, 9.495, 12.081], [4.069, 4.141, 12.077], [-1.531, 10.494, 12.098], [1.561, 5.144, 12.077], [4.66, 10.509, 12.081], [7.77, 5.144, 12.114], [-0.645, 5.727, 11.306], [2.447, 0.373, 11.324], [5.562, 5.723, 11.296], [8.646, 0.373, 11.302], [-0.908, 8.411, 11.312], [2.192, 3.054, 11.302], [5.3, 8.415, 11.299], [8.392, 3.052, 11.312], [1.557, 7.298, 11.291], [4.651, 1.938, 11.3], [7.753, 7.298, 11.309], [10.838, 1.942, 11.311], [-3.093, 8.934, 10.501], [-0.001, 3.571, 10.485], [3.099, 8.935, 10.467], [6.2, 3.573, 10.484], [0.0, 0.0, 10.261], [-3.094, 5.359, 10.261], [6.188, 0.0, 10.261], [3.094, 5.359, 10.261], [0.584, 8.613, 9.543], [3.678, 3.254, 9.543], [6.772, 8.613, 9.543], [9.866, 3.254, 9.543], [0.979, 5.906, 9.544], [4.073, 0.547, 9.544], [7.167, 5.906, 9.544], [10.262, 0.547, 9.544], [-1.563, 6.917, 9.543], [1.531, 1.558, 9.543], [4.626, 6.917, 9.543], [7.72, 1.558, 9.543], [-3.764, 7.546, 8.772], [-0.67, 2.187, 8.772], [2.424, 7.546, 8.772], [5.518, 2.187, 8.772], [-3.959, 10.205, 8.772], [-0.865, 4.846, 8.772], [2.23, 10.205, 8.772], [5.324, 4.846, 8.772], [-1.558, 9.044, 8.772], [1.536, 3.684, 8.772], [4.63, 9.044, 8.772], [7.724, 3.684, 8.772], [-6.188, 10.718, 8.02], [-3.094, 5.359, 8.02], [0.0, 10.718, 8.02], [3.095, 5.359, 8.02], [0.0, 7.145, 7.8], [3.094, 1.786, 7.8], [6.189, 7.145, 7.8], [9.283, 1.786, 7.8], [-2.543, 10.386, 6.868], [0.551, 5.026, 6.868], [3.645, 10.386, 6.868], [6.739, 5.026, 6.868], [-2.11, 7.728, 6.869], [0.984, 2.369, 6.869], [4.078, 7.728, 6.869], [7.172, 2.369, 6.869], [-4.628, 8.682, 6.868], [-1.534, 3.323, 6.868], [1.56, 8.682, 6.868], [4.654, 3.323, 6.868], [-0.607, 9.322, 6.369], [2.487, 3.963, 6.369], [5.581, 9.322, 6.369], [8.675, 3.963, 6.369], [2.189, 6.583, 6.369], [5.283, 1.224, 6.369], [8.377, 6.583, 6.369], [11.471, 1.224, 6.369], [-1.581, 5.532, 6.368], [1.513, 0.172, 6.368], [4.607, 5.532, 6.368], [7.701, 0.172, 6.368], [0.001, 7.145, 5.5], [3.095, 1.786, 5.5], [6.189, 7.145, 5.5], [9.283, 1.786, 5.5], [-0.367, 10.727, 17.076], [3.618, 3.242, 17.342], [-4.458, 10.843, 16.759], [1.396, 7.214, 17.343], [-0.369, 3.629, 17.555], [3.699, 10.982, 17.424], [-2.512, 7.107, 17.483], [8.017, 3.596, 16.87], [5.848, 7.207, 17.567], [-2.53, 9.699, 18.682], [1.579, 2.148, 19.078], [5.84, 9.714, 18.908], [-0.459, 6.007, 19.18], [9.81, 2.619, 19.103], [1.609, 9.648, 18.863], [7.825, 5.885, 19.137], [5.987, 2.398, 18.682], [3.569, 5.845, 18.597], [7.839, 1.255, 21.497], [5.776, 4.828, 21.497], [3.713, 1.255, 21.497], [3.713, 8.401, 21.497], [1.651, 4.828, 21.497], [-0.412, 1.255, 21.497], [-0.412, 8.401, 21.497], [-2.475, 4.828, 21.497], [-4.538, 8.401, 21.497], [-0.412, 10.783, 23.007], [3.713, 3.637, 23.007], [-4.538, 10.783, 23.007], [1.651, 7.21, 23.007], [-0.412, 3.637, 23.007], [3.713, 10.783, 23.007], [-2.475, 7.21, 23.007], [7.839, 3.637, 23.007], [5.776, 7.21, 23.007], [-2.475, 9.592, 25.278], [1.65, 2.446, 25.278], [5.776, 9.592, 25.278], [-0.412, 6.019, 25.278], [9.901, 2.446, 25.278], [1.65, 9.592, 25.278], [7.839, 6.019, 25.278], [5.776, 2.446, 25.278], [3.713, 6.019, 25.278], [7.839, 1.255, 26.789], [5.776, 4.828, 26.789], [3.713, 1.255, 26.789], [3.713, 8.401, 26.789], [1.651, 4.828, 26.789], [-0.412, 1.255, 26.789], [-0.412, 8.401, 26.789], [-2.475, 4.828, 26.789], [-4.538, 8.401, 26.789]]}, "work_of_adhesion_is_capped": "The calculated work to part is larger than the metal's own work of cohesion, so the work of adhesion is the latter. The work to part is the interface's, and a margin of under about 0.1 J/m² doesn't settle which would break first.", "notes_on_the_results": {"known_limit": "The work to part is the strained film's, while the metal's surface energy is the unstrained one. The contact angle, the cap on the work of adhesion and any interface energy therefore mix the two, and may be biased where the strain changes the film's area by over 5%, as it does in this cell. The size of that bias wasn't calculated. "}, "run_times": ["search of a film's placings with PET-MAD (182 atoms): 139 s on 16 vCPUs (AMD EPYC).", "r²SCAN+rVV10 relaxation of a slab (182 atoms): 536 s on 60 vCPUs (Intel Xeon).", "r²SCAN+rVV10 relaxation of a slab, 4 runs (54 to 128 atoms): 226 to 1,284 s each on 16 vCPUs (Intel Xeon)."]}